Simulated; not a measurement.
{"formula": "C12H14O4S", "space_group": "P2_1", "property": "effective masses", "method": {"name": "r²SCAN+rVV10 without spin–orbit coupling or phonons, as the bare bands' conductivity masses, averaged over each edge's carriers at 300 K", "program": "The DFT code and BoltzTraP2 26.3.1"}, "notes": ["A carrier's mass is the harmonic mean over directions.", "The distance to the next band is the least at one k-point, among the states within 0.1 eV of the edge.", "A density-of-states mass gives the effective density of states at 300 K, and can lie under the conductivity mass where a band isn't parabolic.", "Values are capped at 50 mₑ. A heavier mass is only rough, and the interpolation's noise can make it far too light.", "Coordinates of k are in the reciprocal axes of the conventional cell.", "The remaining notes are on the crystal's structure and ground state.", "In a crystal of molecules, the gap in r²SCAN+rVV10 was typically 35 to 45% narrower than by G₀W₀ in our tests."], "caution": "Some of these results are doubtful; see the notes after them.", "values": {"electron_mass_mₑ": 2.9, "electron_masses_by_direction_mₑ": {"at 3° from a": 1.9, "along b": 3.0, "at 3° from the normal to the ab plane": 6.1}, "electron_density_of_states_mass_mₑ": 2.5, "effective_density_of_conduction_states_at_300_K_per_cm3": 1e+20, "conduction_bottom_at": "zone-boundary point k = (0, 0, 0.5)", "distance_to_the_next_conduction_band_eV": 0.22, "hole_mass_mₑ": 25, "hole_masses_by_direction_mₑ": {"along b": 10, "along c": 46, "normal to the bc plane": "over 50"}, "hole_density_of_states_mass_mₑ": 16, "effective_density_of_valence_states_at_300_K_per_cm3": 1.6e+21, "valence_top_at": "near k = (0.48, 0.36, −0.51)", "distance_to_the_next_valence_band_eV": 0.0}, "structure": {"cell": {"a": 9.568, "b": 5.462, "c": 10.995, "beta": 92.12}, "sites": [["C", "2a", 0.1184, 0, 0.3747], ["C", "2a", 0.1393, 0.2074, 0.9596], ["C", "2a", 0.1818, 0.0632, 0.5768], ["C", "2a", 0.192, 0.0896, 0.0634], ["C", "2a", 0.1915, 0.8966, 0.6853], ["C", "2a", 0.2021, 0.4205, 0.9187], ["C", "2a", 0.221, 0.4207, 0.3608], ["C", "2a", 0.2525, 0.1501, 0.3775], ["C", "2a", 0.3051, 0.1928, 0.128], ["C", "2a", 0.3153, 0.089, 0.5045], ["C", "2a", 0.3179, 0.5173, 0.982], ["C", "2a", 0.3696, 0.4047, 0.0879], ["H", "2a", 0.0499, 0.1308, 0.9095], ["H", "2a", 0.0907, 0.8872, 0.7281], ["H", "2a", 0.1446, 0.9226, 0.0948], ["H", "2a", 0.1417, 0.2429, 0.6017], ["H", "2a", 0.167, 0.4915, 0.4391], ["H", "2a", 0.155, 0.4531, 0.2795], ["H", "2a", 0.1604, 0.5085, 0.837], ["H", "2a", 0.2229, 0.7129, 0.6589], ["H", "2a", 0.2687, 0.9669, 0.752], ["H", "2a", 0.3184, 0.5226, 0.3539], ["H", "2a", 0.368, 0.6812, 0.9491], ["H", "2a", 0.3823, 0.236, 0.5414], ["H", "2a", 0.4263, 0.8131, 0.5748], ["H", "2a", 0.4588, 0.4786, 0.1393], ["O", "2a", 0.0503, 0.927, 0.2875], ["O", "2a", 0.0799, 0.958, 0.4886], ["O", "2a", 0.3872, 0.8656, 0.4951], ["O", "2a", 0.4905, 0.6795, 0.7073], ["S", "2a", 0.3771, 0.0417, 0.2611]], "relaxed_in": "r²SCAN+rVV10", "starting_structure": "a measured one from the Crystallography Open Database"}, "ground_state": {"method": "r²SCAN+rVV10", "program": "dft", "energy_above_hull_meV_per_atom": 202, "magnetic_order": "none"}, "notes_on_the_results": {"notes": ["Holes, whose edge lies at a point near k = (0.48, 0.36, −0.51): 10.4 mₑ along b, 45.9 along c and 370 normal to the bc plane, with a harmonic mean of 24.8. Their density-of-states mass, with all bands and valleys, is 16.3 mₑ. At the edge's own wavevector, the next band lies 0.06 eV lower. Among the states within 0.1 eV of the edge, that vertical distance falls to zero.", "The remaining notes are on the crystal's structure and ground state.", "Its volume ends 6% smaller than in the measured structure from which it began. The calculation leaves out thermal and zero-point expansion."], "on_the_method": {"known_error": "We have no test on crystals of molecules or on bands as narrow as its holes', whose masses depend strongly on the functional, and whose real carriers often hop as small polarons."}}, "run_times": {"this_property": ["r²SCAN+rVV10 single point with band energies, 6 runs (62 atoms, 18 k-points): from 10 s (bands at 19 k-points) to 3.1 min (bands at 320 k-points) on 16 vCPUs, summing to 8.4 min.", "BoltzTraP2, band interpolation and Boltzmann transport (62 atoms, 4 bands, 224 irreducible k-points): 4 s on 4 vCPUs (AMD EPYC).", "Together these used 2.2 vCPU-hours."]}}